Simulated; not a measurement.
{"formula": "La6Sn2Si", "space_group": "Amm2", "property": "surface energy and work function", "of": {"face": "(0 1 0)", "termination": "La, with Sn at 0.28 Å beneath it as cut"}, "method": {"name": "r²SCAN on a slab", "program": "dft", "known_error": "In our r²SCAN tests on four faces of Fe and Ni, work functions were 0.25 to 1.0 eV too low, and Fe's mean surface energy matched measurement; other magnets' are untested."}, "notes": ["The slab was started in the crystal's magnetic order, and no other was tried at the face.", "The surface stress is rough: in our test on one face of a metal, it went from 0.8 to 1.9 N/m with the mesh and the thickness.", "The cut breaks 15.2 La–Sn (3.34 to 3.38 Å) and 10.2 La–La (3.90 Å) bonds per nm², for the two new faces together.", "The slab is bare and stoichiometric. A learned potential (PET-OMat) chose its cut and starting positions, from which r²SCAN relaxed it. A reconstruction may have been missed, and no other thickness was tried.", "The values leave out spin–orbit coupling."], "caution": "The crystal's structure or ground state is in some doubt; see the notes after the results.", "structure": {"cell": {"a": 4.535, "b": 14.713, "c": 8.687}, "sites": [["La", "2a", 0, 0, 0], ["La", "2b", 0.5, 0, 0.2673], ["La", "4d", 0, 0.1052, 0.5867], ["La", "4e", 0.5, 0.2007, 0.9264], ["Sn", "4d", 0, 0.1816, 0.2185], ["Si", "2b", 0.5, 0, 0.7614]], "relaxed_in": "r²SCAN", "starting_structure": "a calculated one from the Alexandria database", "slab": {"atoms": 18, "thickness_A": 14.7, "surface_cell": {"a": 4.53, "b": 8.69, "gamma": 90.0}}}, "values": {"surface_energy_J_per_m2": 0.73, "work_function_eV": 2.92, "tensile_surface_stress_averaged_over_directions_N_per_m": 0.5, "outer_atoms_move_out_from_slab_middle_A": {"La": -0.07}}, "ground_state": {"method": "r²SCAN", "program": "dft", "energy_above_hull_meV_per_atom": 40, "magnetic_order": "ferromagnetic", "kind_of_order_is_decided_in_this_method": false}, "notes_on_the_results": {"notes": ["The remaining notes are on the crystal's structure and ground state.", "Started from a learned potential's guess instead, DFT relaxes the crystal into another form, with space group P-62m and 33.39 Å³ per atom, which is 40 meV per atom lower.", "The crystal lies 40 meV per atom above another structure of this formula, one from Alexandria in space group P-62m.", "The magnetic order is undecided, since a rougher run with opposed spins, which are slight within the atomic spheres, ended near or below parallel spins and wasn't followed up. DFT often gives a metal weak moments that the real one lacks, so this one's may not be real."]}, "run_times": {"this_property": ["The learned potential PET-OMat, first guess at the structure, which DFT may not use (9 atoms): 9 s on 4 vCPUs (Intel Xeon).", "The learned potential PET-OMat, screening and relaxations of candidate slabs, 3 runs (at most 96 atoms): from 46 s (1 face) to 3.6 min (13 faces) on 16 vCPUs (AMD EPYC), summing to 5.2 min.", "r²SCAN relaxation in a fixed cell, 5 runs (spin-polarised, cell with vacuum): from 2.9 min (18 atoms, 40 k-points, 7 steps) to 34 min (36 atoms, 24 k-points, 11 steps) on 16 vCPUs (Intel Xeon), summing to 59 min.", "r²SCAN single point, 9 runs (spin-polarised): from 3.5 min (18 atoms, 84 k-points, cell with vacuum) to 14 min (36 atoms, 48 k-points, cell with vacuum) on 16 vCPUs (Intel Xeon), summing to 60 min.", "Together these used 33 vCPU-hours.", "These runs were for 5 cuts of its faces together."]}}